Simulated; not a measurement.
{"formula": "MgBeS2", "space_group": "I-42d", "property": "doping limits", "method": {"name": "r²SCAN supercells of the charged native defects, at one k-point, corrected for their size, and set against HSE06's band edges", "program": "VASP 6.6.1, with our DFT code for the band edges and the permittivity, and pydefect 0.10.1 for the correction", "known_error": "Where two crystals' limits differed by 0.75 eV or more, the one with the lower value had reached the higher measured carrier density in 26 of 26 p-type pairs, mostly against three oxides, and 36 of 47 n-type ones, and in wide gaps the limits can be too hopeful by 0.7 eV or more."}, "notes": ["The limits are from vacancies of Mg, Be and S; interstitial Mg, Be and S; the antisites S on Mg, S on Be, Mg on S and Be on S. Net charges are in brackets, with any spin. With its electrons paired, each is taken at its usual charges, or, if it has none, at growing charges of both signs, up to one that is too great for it, and beyond 4 only as far as its ions' full charges lead. Unpaired electrons are tried where one of those states has a level for them. A listed state needn't be the defect's stable one anywhere in the gap, and at a high charge may include carriers that the host traps beside it. The supercell has 48 atoms, and its images lie 9.9 Å apart. There, at one mean-value k-point, away from Γ, VASP relaxed 70 defect structures with PBEsol, and then, with r²SCAN, each defect's best at each charge that it held. A relaxation stops, often at its first step in the second functional, once it is predicted to gain under 4 meV more in the first or 8 meV in the second, and that gain is counted. One that runs out of steps may have up to 50 meV left. The size correction (after Kumagai and Oba) uses a static permittivity of 7.1 to 7.4 by axis.", "A limit is the Fermi level at which the first of these native defects costs nothing, and says nothing of whether a dopant dissolves or is shallow.", "The remaining notes are on the crystal's structure and ground state.", "The gap in r²SCAN is typically 20 to 30% too narrow, by our tests."], "caution": "Some of these results are doubtful; see the notes after them.", "values": {"host_band_gap_eV": 4.18, "p_type_limit_above_valence_band_eV": 0.19, "n_type_limit_below_conduction_band_eV": 0.14, "growth_for_these_limits": "the best for each doping"}, "structure": {"cell": {"a": 5.361, "c": 10.105}, "sites": [["Mg", "4a", 0, 0, 0], ["Be", "4b", 0, 0, 0.5], ["S", "8d", 0.2986, 0.25, 0.125]], "relaxed_in": "r²SCAN", "starting_structure": "a calculated one from the Alexandria database"}, "ground_state": {"method": "r²SCAN", "program": "our DFT code", "energy_above_hull_meV_per_atom": 63, "magnetic_order": "none"}, "notes_on_the_results": {"notes": ["Aligned by the mean electrostatic potential, HSE06's valence-band top lies 0.44 eV below r²SCAN's, and its conduction-band bottom 0.08 eV above r²SCAN's, whose gap is 3.66 eV with the supercell's settings. The chemical potentials are bounded by the crystal's competing phases, calculated in our DFT code with r²SCAN at 0 K. Any lower form of its own formula is ignored. These energies put the crystal 63 meV per atom above its competing phases of other formulas, so it is taken as level with them, which narrows the chemical potentials' range or fixes them. No growth is in equilibrium with so unstable a crystal. Its own atoms' chemical potentials are on average 0.06 eV higher than those that are used, and one element's may be many times that, which could shift a limit either way.", "p-type limit: 0.19 eV, counted from the valence-band top into the gap. With the Fermi level there, interstitial Be (2+) costs nothing. This is with chemical potentials, counted from the elements at 0 K, of −3.35 eV for Mg, −2.44 eV for Be and 0.00 eV for S, in equilibrium with elemental S, solid BeS from the Materials Project and solid MgS from the Materials Project.", "In that growth, with the Fermi level at the valence-band top, the formation energies, in the order in which the donors would pin it, are −0.39 eV for interstitial Be (2+), 0.21 eV for the S vacancy (2+), 0.37 eV for interstitial Mg (2+), 0.60 eV for S on Mg (3+, spin 1/2), 0.47 eV for S on Mg (2+), 1.07 eV for S on Be (3+, spin 1/2), 1.50 eV for Be on S (4+), 1.61 eV for S on Be (4+), 1.63 eV for S on Mg (4+), 0.92 eV for S on Be (2+), 2.45 eV for Mg on S (4+), 0.81 eV for S on Mg (+, spin 1/2), 2.77 eV for Be on S (3+, spin 1/2), 3.32 eV for Mg on S (3+, spin 1/2), 1.37 eV for S on Be (+, spin 1/2), 3.94 eV for Be on S (2+), 4.20 eV for Mg on S (2+), 2.30 eV for the S vacancy (+, spin 1/2), 4.23 eV for interstitial Mg (+, spin 1/2), 6.81 eV for Be on S (+, spin 1/2) and 7.04 eV for Mg on S (+, spin 1/2). Where a defect costs more at a greater charge, by these energies it never takes that charge with the Fermi level in the gap. Interstitial Be (2+) has 4 S at 2.11 to 2.17 Å.", "n-type limit: 0.14 eV, counted from the conduction-band bottom into the gap. With the Fermi level there, the Mg vacancy (2−) costs nothing. This is with chemical potentials, counted from the elements at 0 K, of −0.91 eV for Mg, 0.00 eV for Be and −2.44 eV for S, in equilibrium with elemental Be, solid BeS from the Materials Project and solid MgS from the Materials Project.", "In that growth, with the Fermi level at the conduction-band bottom, the formation energies, in the order in which the acceptors would pin it, are −0.29 eV for the Mg vacancy (2−), 0.06 eV for the Be vacancy (2−), 3.73 eV for S on Mg (4−), 5.23 eV for S on Be (4−), 4.34 eV for S on Mg (3−, spin 1/2), 6.53 eV for Be on S (4−), 5.00 eV for Be on S (3−, spin 1/2), 3.40 eV for the S vacancy (2−), 5.15 eV for S on Be (3−, spin 1/2), 3.56 eV for interstitial S (2−), 3.90 eV for S on Be (2−), 3.92 eV for S on Mg (2−), 2.08 eV for the Mg vacancy (−, spin 1/2), 8.45 eV for Mg on S (4−), 4.27 eV for Be on S (2−), 10.74 eV for Mg on S (5−, spin 1/2), 6.84 eV for Mg on S (3−, spin 1/2), 2.40 eV for the Be vacancy (−, spin 1/2), 2.58 eV for the S vacancy (−, spin 1/2), 5.83 eV for Mg on S (2−), 3.86 eV for Be on S (−, spin 1/2), 4.10 eV for interstitial S (−, spin 1/2), 5.05 eV for S on Mg (−, spin 1/2), 5.19 eV for Mg on S (−, spin 1/2) and 5.56 eV for S on Be (−, spin 1/2). Where a defect costs more at a greater charge, by these energies it never takes that charge with the Fermi level in the gap. For a lower form of S on Be (4−) there is only a rough estimate from PBEsol, by which it would pin the Fermi level later. Around the Mg vacancy (2−), its 4 nearest S (at first 2.44 Å away) move about 0.05 Å inwards.", "HSE06 often falls short in a gap this wide. DD-RSH-CAM, a hybrid whose exact exchange follows the crystal's screening in r²SCAN, puts the band edges 5.0 eV apart, by our DFT code and without spin–orbit coupling. With its edges in place of HSE06's, the same defects would give a p-type limit of 0.68 eV and an n-type limit of 0.48 eV. In our tests on four oxides and nitrides, published n-type limits lay within about 0.2 eV of DD-RSH-CAM's, and three p-type ones between the two hybrids'.", "A hole or an electron in a wide orbital that is made of a band's own states is taken to move with that band's edge from r²SCAN to HSE06. The formation energies above include that change, which is 0.08 eV for interstitial Mg (+, spin 1/2) and 0.08 eV for Mg on S (5−, spin 1/2)."]}, "run_times": {"this_property": ["Our DFT code, r²SCAN single point (8 atoms, 75 k-points): 3 s on 4 vCPUs (Intel Xeon 6975P-C).", "Our DFT code, HSE06 single point (8 atoms, 32 k-points): 5 s on 16 vCPUs (AMD EPYC).", "Our DFT code, r²SCAN single point with band energies (8 atoms, 147 k-points, bands at 4 k-points): 3 s on 4 vCPUs (Intel Xeon 6975P-C).", "Our DFT code, r²SCAN DFPT Γ-point phonons, permittivity and Born charges with their ground state (8 atoms, 75 k-points, further k-points of its own for the field's response): 24 s on 4 vCPUs (AMD EPYC).", "pydefect, finite-size charge corrections, 116 runs: 1 to 3 s each on 4 vCPUs, summing to 3.9 min.", "Our DFT code, r²SCAN DFPT permittivity and Born charges with their ground state (8 atoms, 75 k-points, further k-points of its own for the field's response): 11 s on 4 vCPUs (AMD EPYC).", "Our DFT code, RPA@r²SCAN dielectric matrix at one q-point with its ground state (8 atoms, 4 k-points, 1,303 empty bands, 150 eV screening cutoff): 19 s on 16 vCPUs (AMD EPYC).", "Our DFT code, DD-RSH-CAM single point (8 atoms, 32 k-points): 15 s on 16 vCPUs (AMD EPYC).", "Its runs, timed or not, include those on the perfect crystal, and any on an element, but not those behind its hull of competing phases."]}}